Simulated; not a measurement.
{"formula": "Hf3MnIr2", "space_group": "Cmmm", "property": "orbital make-up of the electronic states", "method": {"name": "r²SCAN, with Löwdin's projections of the states", "program": "our DFT code", "known_error": "In our tests on 61 crystals, our DFT code and VASP agreed within 0.05 eV on a centre and 1 point on a share nine times in ten, but another choice of orbitals often changes a share by 10 to 60% of itself, and typically moves a centre by 0.1 eV, or by 0.3 for an early metal's d and 0.7 for a metal's p."}, "notes": ["Our DFT code projects the states on free atoms' orbitals, made orthogonal by Löwdin's method, and our own script averages over energy, so counts and shares are approximate.", "A shell's centre is the mean energy of the middle 80% of its filled states, over all its element's atoms, and its marks are the means around their 10% and 90% points. Its count includes its share of the bonds, so a formally empty shell has one too.", "Energies are from the Fermi level, and states are counted down to −12 eV, or −17 for Hf 5d. A shell may have gaps between its marks, so its centre is a mean and needn't be a level. Weight in a distant band can pull a mark far out, and the centre too.", "Densities of states are of both spins, and are converged to about 5%, except beside narrow peaks and in dips. Those at the Fermi level are averaged over about 0.1 eV, so beside a steep edge they take in its tail.", "The rest of the states lies in shells that aren't named, such as most elements' outer s, or in no orbital, as between the atoms. Most metals' empty p shells aren't projected on, so their neighbours' counts and shares take in part of that weight.", "These states are calculated without spin–orbit coupling, which would split Hf 5d and Ir 5d."], "values": {"filled_shells": {"Hf 5d": {"electrons_per_atom": 3.0, "centre_eV": -3.34, "lower_mark_eV": -5.6, "upper_mark_eV": -1.2}, "Mn 3d": {"electrons_per_atom": 6.0, "centre_eV": -1.62, "lower_mark_eV": -3.2, "upper_mark_eV": -1.0}, "Ir 5d": {"electrons_per_atom": 7.9, "centre_eV": -3.88, "lower_mark_eV": -5.4, "upper_mark_eV": -2.2}}, "states_at_the_fermi_level_per_eV_per_atom": 0.28, "mean_states_per_eV_per_atom_in_ranges_from_the_fermi_level": {"−1.5 to 0 eV": 0.69, "−0.3 to 0 eV": 0.26, "0 to 0.3 eV": 0.39, "0 to 1.5 eV": 1.01}, "shares_at_the_fermi_level_percent": {"Hf 5d": 47, "Ir 5d": 27, "Mn 3d": 8, "the rest": 18}, "states_at_the_fermi_level_per_eV_per_atom_of_its_element": {"Hf 5d": 0.27, "Mn 3d": 0.13, "Ir 5d": 0.23}}, "structure": {"cell": {"a": 4.486, "b": 13.406, "c": 3.346}, "sites": [["Hf", "2a", 0, 0, 0], ["Hf", "4i", 0, 0.3376, 0], ["Mn", "2c", 0.5, 0, 0.5], ["Ir", "4j", 0, 0.167, 0.5]], "relaxed_in": "r²SCAN", "starting_structure": "a calculated one, made by putting other elements into a structure from the Materials Project or the Crystallography Open Database and relaxing it with the learned potential PET-OMat"}, "ground_state": {"method": "r²SCAN", "program": "our DFT code", "energy_above_hull_meV_per_atom": 51, "magnetic_order": "none"}, "notes_on_the_results": {"notes": ["Within 1.5 eV of the Fermi level the density of states, per eV and atom and averaged over about 0.1 eV, is highest (1.69) at −1.40 eV. It stays above half of that from −1.73 to −1.02 eV, which reaches beyond those 1.5 eV. Within 1.5 eV of the Fermi level it is lowest (0.25) at −0.35 eV."]}, "run_times": {"this_property": ["Our DFT code, r²SCAN single point with density of states (6 atoms, 704 k-points, 5,120-point k-mesh for the density of states): 48 s on 16 vCPUs (Intel Xeon)."]}}